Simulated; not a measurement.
{"step": "PhEt* + O* → cyclo[C(CHCH3)CHCHCHCHCH]* + OH*", "abbreviations": {"PhEt": "ethylbenzene, C8H10"}, "face": "Mo(321)", "about": "Part of a network of reactions for the thermal atomic layer deposition of Mo on itself. The slab was cut from the crystal at rev-vdW-DF2's lattice (a = 3.149 Å), and is 8.2 Å thick, with its lowest 45% of atoms held. It has narrow (110) terraces, between close-packed steps. In rev-vdW-DF2's tests of this slab with Cl, CO and an adatom, a finer k-mesh than the energies' moved an energy of adsorption by up to 0.02 eV (0.9%), a wider cell (where the site was the same) by 0.010 eV (0.5%), and more held layers by 0.007 eV (0.4%), where the percentages are of those energies' mean size.", "method": "Plane-wave PAW DFT in our DFT code. rev-vdW-DF2 made the structures and vibrations, from starts that learned potentials proposed, and r²SCAN+rVV10, optB88-vdW and RPBE are single points on those structures. optB88-vdW is close kin to rev-vdW-DF2, so their agreement shows little, and RPBE has no dispersion, so it binds large fragments too weakly. A star marks what is adsorbed. Each fragment is alone in its cell on a clean face, where a film that grows is crowded and rough. Energies are electronic, with no zero-point energy unless they say so. The slab is Mo66, with its lowest 30 atoms held, in a cell of 1.11 nm² by 27.5 Å, with a dipole correction. Its k-mesh is 2×2 shifted for structures and 3×3 for energies, which are extrapolated from a Gaussian smearing of 0.2 eV. Each energy had a search for lower electronic states. rev-vdW-DF2's also tested for a magnet, and the other methods have spin only where it found one. Wavenumbers are with the slab held still, so by the reduced mass the stretch of a bond to one of its atoms is too low, by up to about half where that atom is much the lighter. Reactants and products are each at their lowest found, and apart, from runs that aren't among those timed here. Atoms count as bonded within 1.22 times the sum of their covalent radii plus 0.1 Å, and hollows of different stacking aren't told apart.", "search": "The learned potential PET-MAD began 18 scans and 40 guesses with the bonds half made, and refined the lowest, which it also tried at 24 other places. Another learned potential climbed from 32 copies of the lowest tops. DFT tried 4 of the lowest paths, and a lower one may exist. Moves between sites and conformers are taken to be faster than the step. One calculator jumped between all these structures, which is the likely cause of any warning on its trajectory's energy.", "known_errors": ["Against 15 barriers of small molecules on Ru, Rh, Ir and NiAl, derived from measurements (three are those of functionals that match molecular beams, one of them RPBE), the mean absolute error was 0.41 eV (46% of the mean size) in rev-vdW-DF2, 0.50 (55%) in r²SCAN+rVV10, 0.35 (39%) in optB88-vdW and 0.16 (18%) in RPBE. On average rev-vdW-DF2 put the 7 from the gas 0.56 eV (77%) too low, the 5 splittings on the surface 0.29 eV (31%) too low and the 3 recombinations 0.28 eV (22%) too high. In rev-vdW-DF2, 29 differences between them of over 0.2 eV (0.87 on average) were 58% off, and 86% had the right sign. So rev-vdW-DF2 missed our pass mark (0.2 eV and 25%, with differences under 50% off and 85% right in sign). RPBE met it. Trends between faces are barely tested. No measured case had a halogen, a precursor or a large ligand, or was on Mo or a silicide.", "A random 162 steps were searched again on PET-MAD alone, about three times as hard and from another seed. In rev-vdW-DF2 its top was over 0.1 eV lower (about 14% of a typical barrier) in 24, and that much higher in 11. Only 10 of the lower ones were converged saddles that lead to the products, and those were at most 0.5 eV lower.", "As a test of the program alone, VASP made r²SCAN+rVV10 single points on the same structures for 1099 steps of smaller fragments without spin. Its barriers differed from our DFT code's by a mean 0.004 eV (0.6% of their mean size), and by at most 0.03."], "outcome": "The top is a saddle that was converged on DFT's forces, with a negative curvature along its mode. DFT relaxations from its two sides gave the structures before and after it. Those could stop at 0.05 eV/Å, so either may be a shelf and no true minimum.", "top_above_the_reactants_eV": {"rev-vdW-DF2": 1.14, "r²SCAN+rVV10": 1.19, "optB88-vdW": 1.16, "RPBE": 1.26, "range": "0.12 eV, 10% of their mean size (0.05 eV without RPBE)"}, "reaction_energy_eV": {"rev-vdW-DF2": -0.16, "r²SCAN+rVV10": -0.22, "optB88-vdW": -0.15, "RPBE": -0.14, "range": "0.08 eV, 48% of their mean size (0.07 eV without RPBE)", "signs": "agree"}, "rates": {"about": "By transition-state theory, at kT/h over the highest in free energy of the top and the two sides, with no tunnelling, diffusion or count of equivalent paths. Where two fragments meet, a constant is per site, and is to be multiplied by both coverages. The adsorbate's atoms vibrate harmonically on a rigid slab, with imaginary modes and those under 50 cm⁻¹ raised to that, which understates the entropy of what is loosely bound.", "°C": [200, 300, 400], "forward": {"rev-vdW-DF2_zero_point_change_to_the_top_eV": -0.11, "rev-vdW-DF2_prefactor_over_the_top_at_300_°C_per_s": "2.2e+12", "log10_rate_constant_per_s": {"rev-vdW-DF2": [1.4, 3.3, 4.7], "r²SCAN+rVV10": [0.8, 2.9, 4.3], "optB88-vdW": [1.2, 3.2, 4.6], "RPBE": [0.1, 2.3, 3.8], "range": [1.3, 1.0, 0.9], "range_without_RPBE": [0.6, 0.4, 0.4]}}, "backward": {"rev-vdW-DF2_zero_point_change_to_the_top_eV": -0.1, "rev-vdW-DF2_prefactor_over_the_top_at_300_°C_per_s": "1.8e+12", "log10_rate_constant_per_s": {"rev-vdW-DF2": [-0.5, 1.7, 3.3], "r²SCAN+rVV10": [-1.7, 0.7, 2.4], "optB88-vdW": [-0.6, 1.7, 3.2], "RPBE": [-1.6, 0.8, 2.5], "range": [1.2, 1.0, 0.9], "range_without_RPBE": [1.2, 1.0, 0.9]}}}, "in_rev-vdW-DF2": {"apart": {"PhEt*": "C to 1 Mo (×3); H to 1 Mo; C to 2 Mo (×4)", "O*": "O to 3 Mo", "cyclo[C(CHCH3)CHCHCHCHCH]*": "C to 2 Mo (×3); C to 1 Mo (×4)", "OH*": "O to 2 Mo"}, "along_the_path": {"before": {"eV_against_the_top_on_the_structures_mesh": -1.06, "parting_C5–H7_Å": 1.1, "forming_H7–O19_Å": 2.51, "bonded": "C to 1 Mo (×4); C to 2 Mo (×2); O to 2 Mo"}, "top": {"eV_against_the_top_on_the_structures_mesh": 0.0, "parting_C5–H7_Å": 1.44, "forming_H7–O19_Å": 1.2, "bonded": "C to 1 Mo (×4); H to 1 Mo; C to 2 Mo (×3); O to 2 Mo"}, "after": {"eV_against_the_top_on_the_structures_mesh": -0.64, "parting_C5–H7_Å": 2.47, "forming_H7–O19_Å": 0.97, "bonded": "C to 1 Mo (×4); C to 2 Mo (×3); O to 2 Mo"}}, "at_the_top": {"bonds_to_the_slab_Å": {"C5–Mo(s)": [2.5], "H7–Mo(s)": [1.98], "C8–Mo(s)": [2.6], "C9–Mo(s)": [2.21], "C11–Mo(s)": [2.35, 2.43], "C13–Mo(s)": [2.38, 2.53], "C15–Mo(s)": [2.41, 2.62], "C17–Mo(s)": [2.25], "O19–Mo(s)": [1.95, 2.16]}, "own_bonds_Å": {"C1–C5": 1.53, "C5–C8": 1.48, "C8–C9": 1.43, "C9–C11": 1.45, "C11–C13": 1.49, "C13–C15": 1.47, "C8–C17": 1.45, "C15–C17": 1.45, "H7–O19": 1.2}, "bader_charge_e": -1.92, "bader_charges_e": {"C1": 0.02, "C5": -0.26, "C8": -0.1, "C9": -0.19, "C11": -0.28, "C13": -0.24, "C15": -0.2, "C17": -0.2, "O19": -1.09}, "work_function_eV": {"clean": 4.45, "with_it": 3.94}, "d_band_centre_of_the_bonded_atoms_when_clean_eV": -0.17, "largest_move_of_a_slab_atom_Å": 0.18, "wavenumbers_cm-1": "1302i 68 118 125 161 213 231 248 257 267 328 369 417 425 444 495 529 549 581 619 685 714 737 762 800 810 829 873 935 940 965 1039 1041 1078 1090 1115 1163 1235 1263 1287 1312 1336 1357 1371 1401 1419 1437 1653 2857 2903 2931 2936 3001 3030 3044 3052 3067", "structure_Å": "C1 0.00 0.00 2.80; H2 0.95 -0.47 3.09; H3 -0.38 -0.57 1.93; H4 -0.72 -0.14 3.62; C5 0.21 1.48 2.47; H6 0.65 2.01 3.33; H7 1.57 1.38 2.01; C8 -0.99 2.23 2.02; C9 -1.03 3.65 2.23; H10 -0.20 4.12 2.78; C11 -2.21 4.44 1.94; H12 -2.28 5.38 2.51; C13 -3.48 3.75 1.59; H14 -4.40 4.10 2.07; C15 -3.42 2.30 1.39; H16 -4.36 1.76 1.54; C17 -2.20 1.54 1.64; H18 -2.32 0.49 1.93; O19 2.65 1.27 1.50; Mo(s) 1.08 1.94 0.17; Mo(s) -0.79 3.90 0.05; Mo(s) -2.91 5.70 0.08; Mo(s) -3.80 3.38 -0.73; Mo(s) -1.88 1.51 -0.59; Mo(s) 3.20 0.07 0.07"}}, "run_times": ["a search for a fragment's poses with the learned potential PET-MAD (84 atoms): 552 s on 16 vCPUs (AMD EPYC).", "a search for a step's saddles with the learned potential PET-MAD (85 atoms): 1,225 s on 16 vCPUs (AMD EPYC).", "rev-vdW-DF2 search for a saddle and its ends in our DFT code, with the learned potential PET-MAD choosing the steps, 2 runs (85 atoms): 499 to 1,132 s each on 16 vCPUs (AMD EPYC).", "rev-vdW-DF2 relaxation of a slab in our DFT code (66 atoms): 29 s on 16 vCPUs (AMD EPYC).", "rev-vdW-DF2 single point on a slab in our DFT code, with a search for lower electronic states, 3 runs (66 to 85 atoms): 27 to 385 s each on 16 vCPUs (AMD EPYC).", "r²SCAN+rVV10 single point on a slab in our DFT code, with a search for lower electronic states, 2 runs (66 to 85 atoms): 185 to 396 s each on 16 vCPUs (AMD EPYC, Intel Xeon).", "optB88-vdW single point on a slab in our DFT code, with a search for lower electronic states, 2 runs (66 to 85 atoms): 40 to 87 s each on 16 vCPUs (AMD EPYC).", "RPBE single point on a slab in our DFT code, with a search for lower electronic states, 2 runs (66 to 85 atoms): 35 to 83 s each on 16 vCPUs (AMD EPYC, Intel Xeon).", "searches for saddles and their ends with a learned potential, and not DFT (85 atoms): 23 s on one shared H100.", "rev-vdW-DF2 force constants of an adsorbate by finite differences in our DFT code, 4 runs (85 atoms): 453 to 2,081 s each on 16 vCPUs (AMD EPYC, Intel Xeon)."]}